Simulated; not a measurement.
{"material": "amorphous La₀.₇Ta₀.₃O₁.₈ on GaN", "family": "amorphous insulators on GaN and silicon carbide", "design": {"channel": "GaN", "host": "La", "guest": "Ta", "share": 0.3, "nitrogen": 0}, "what": "one periodic stack of amorphous La₀.₇Ta₀.₃O₁.₈ and GaN(0001), with two interfaces", "formula": "Ga120La25Ta11H18N120O74", "method": "Quenched from the melt with the learned potential PET-MAD, and partly relaxed in r²SCAN with the channel's inner planes held. The barriers use this stack's line-up, HSE06 edges for the channel, and dielectric-dependent PBE0 edges for the vibrating glass. The channel is two mirrored halves, whose backs are capped with hydrogen and face each other across a gap.", "check_against_measurements": {"summary": "Barriers for holes were compared with 18 photoemission values from three groups, mostly of simple oxides on GaN. A change of insulator within one group's values was 0.63 eV off, against 1.03 eV for predicting no change, but among the metal oxides alone it was hardly better than predicting no change. Barriers for electrons failed the same check (1.6 eV off, no better than no change), and oxynitrides, the interface's own dipole and the other properties are unchecked.", "properties": {"barrier for holes": {"bar": "missed, with an error in a change of 0.63 eV, where 0.5 was allowed and predicting no change gives 1.03", "least_change_taken_as_resolved": "0.65 eV"}}, "failed": {"barrier for electrons": "an error in a change of 1.63 eV, against a bar of 0.50 and 1.60 for predicting no change"}}, "known_limit": "Against 12 measured cases on GaN and SiC, ten of this method's conduction edges were within about 0.8 eV, as often high as low. MgO's was about 3 eV too low, and that of an oxide of Al and Ti 1.5 eV too high. So a change in the barrier for electrons between insulators was no better than predicting none.", "caveats": ["By our own rule, a cell is partly crystallised if its cations' strongest Bragg peak is over half a perfect crystal's. Glassy ones have 0.15 to 0.4 of it, and some lie between.", "The hybrid's gaps of these glasses can miss those of real films by about 2 eV either way. Silica's is 9.9 eV against a measured 8.9 (Afanas'ev and Stesmans, 2000), and MgO's barriers on GaN are 2.3 eV for holes and 0.1 for electrons, against a measured 1.2 and 2.8 (Supardan and colleagues, 2019)."], "against_photoemission": "This very pair wasn't compared. In the check's La₂O₃ on GaN, the barrier for holes is 0.97 eV below one group's measured value. This design may miss by another amount.", "quench_ps": 13.8, "partly_crystallised": false, "strongest_bragg_peak_of_the_cations": 0.279, "barriers_ev": {"electrons": 2.177, "holes": 0.339}, "r2scan_gap_at_one_k_point_ev": 2.11, "largest_force_left_ev_angstrom": 0.167, "structure_from_learned_potential": {"lattice_angstrom": [[9.567, 5.524, 0.0], [-9.567, 5.524, 0.0], [0.0, 0.0, 47.436]], "sites_fractional": [["Ga", 0.9996, 0.4939, 0.5913], ["Ga", 0.1721, 0.8314, 0.5964], ["Ga", 0.0026, 0.998, 0.5843], ["Ga", 0.1675, 0.3342, 0.5934], ["Ga", 0.3343, 0.6659, 0.5832], ["Ga", 0.336, 0.1668, 0.5909], ["Ga", 0.5045, 0.4982, 0.5909], ["Ga", 0.6697, 0.829, 0.5896], ["Ga", 0.5039, 0.0017, 0.5924], ["Ga", 0.668, 0.331, 0.5902], ["Ga", 0.8358, 0.6644, 0.5924], ["Ga", 0.8354, 0.1658, 0.5925], ["N", 0.1669, 0.6667, 0.5781], ["N", 0.3344, 0.9968, 0.5796], ["N", 0.1684, 0.1677, 0.5782], ["N", 0.3371, 0.4994, 0.5776], ["N", 0.5033, 0.834, 0.5776], ["N", 0.5005, 0.332, 0.5767], ["N", 0.6702, 0.6645, 0.5774], ["N", 0.8352, 0.9988, 0.5774], ["N", 0.6695, 0.1637, 0.5779], ["N", 0.8349, 0.499, 0.5777], ["N", 0.007, 0.832, 0.579], ["N", 0.0004, 0.3277, 0.578], ["Ga", 0.1644, 0.667, 0.5363], ["Ga", 0.333, 0.9989, 0.5377], ["Ga", 0.1687, 0.1688, 0.5362], ["Ga", 0.3339, 0.4979, 0.5359], ["Ga", 0.5019, 0.8355, 0.5357], ["Ga", 0.5004, 0.3332, 0.5362], ["Ga", 0.6673, 0.6657, 0.5365], ["Ga", 0.8327, 0.0008, 0.5358], ["Ga", 0.6672, 0.1665, 0.5368], ["Ga", 0.8331, 0.4997, 0.5368], ["Ga", 0.001, 0.831, 0.5367], ["Ga", 0.9999, 0.3323, 0.537], ["N", 0.0, 0.5, 0.5232], ["N", 0.1667, 0.8333, 0.5232], ["N", 0.0, 0.0, 0.5232], ["N", 0.1667, 0.3333, 0.5232], ["N", 0.3333, 0.6667, 0.5232], ["N", 0.3333, 0.1667, 0.5232], ["N", 0.5, 0.5, 0.5232], ["N", 0.6667, 0.8333, 0.5232], ["N", 0.5, 0.0, 0.5232], ["N", 0.6667, 0.3333, 0.5232], ["N", 0.8333, 0.6667, 0.5232], ["N", 0.8333, 0.1667, 0.5232], ["Ga", 0.0, 0.5, 0.482], ["Ga", 0.1667, 0.8333, 0.482], ["Ga", 0.0, 0.0, 0.482], ["Ga", 0.1667, 0.3333, 0.482], ["Ga", 0.3333, 0.6667, 0.482], ["Ga", 0.3333, 0.1667, 0.482], ["Ga", 0.5, 0.5, 0.482], ["Ga", 0.6667, 0.8333, 0.482], ["Ga", 0.5, 0.0, 0.482], ["Ga", 0.6667, 0.3333, 0.482], ["Ga", 0.8333, 0.6667, 0.482], ["Ga", 0.8333, 0.1667, 0.482], ["N", 0.1667, 0.6667, 0.4685], ["N", 0.3333, 1.0, 0.4685], ["N", 0.1667, 0.1667, 0.4685], ["N", 0.3333, 0.5, 0.4685], ["N", 0.5, 0.8333, 0.4685], ["N", 0.5, 0.3333, 0.4685], ["N", 0.6667, 0.6667, 0.4685], ["N", 0.8333, 1.0, 0.4685], ["N", 0.6667, 0.1667, 0.4685], ["N", 0.8333, 0.5, 0.4685], ["N", 0.0, 0.8333, 0.4685], ["N", 1.0, 0.3333, 0.4685], ["Ga", 0.1667, 0.6667, 0.4272], ["Ga", 0.3333, 1.0, 0.4272], ["Ga", 0.1667, 0.1667, 0.4272], ["Ga", 0.3333, 0.5, 0.4272], ["Ga", 0.5, 0.8333, 0.4272], ["Ga", 0.5, 0.3333, 0.4272], ["Ga", 0.6667, 0.6667, 0.4272], ["Ga", 0.8333, 1.0, 0.4272], ["Ga", 0.6667, 0.1667, 0.4272], ["Ga", 0.8333, 0.5, 0.4272], ["Ga", 0.0, 0.8333, 0.4272], ["Ga", 1.0, 0.3333, 0.4272], ["N", 0.0, 0.5, 0.4137], ["N", 0.1667, 0.8333, 0.4137], ["N", 0.0, 0.0, 0.4137], ["N", 0.1667, 0.3333, 0.4137], ["N", 0.3333, 0.6667, 0.4137], ["N", 0.3333, 0.1667, 0.4137], ["N", 0.5, 0.5, 0.4137], ["N", 0.6667, 0.8333, 0.4137], ["N", 0.5, 0.0, 0.4137], ["N", 0.6667, 0.3333, 0.4137], ["N", 0.8333, 0.6667, 0.4137], ["N", 0.8333, 0.1667, 0.4137], ["Ga", 0.0, 0.5, 0.3725], ["Ga", 0.1667, 0.8333, 0.3725], ["Ga", 0.0, 0.0, 0.3725], ["Ga", 0.1667, 0.3333, 0.3725], ["Ga", 0.3333, 0.6667, 0.3725], ["Ga", 0.3333, 0.1667, 0.3725], ["Ga", 0.5, 0.5, 0.3725], ["Ga", 0.6667, 0.8333, 0.3725], ["Ga", 0.5, 0.0, 0.3725], ["Ga", 0.6667, 0.3333, 0.3725], ["Ga", 0.8333, 0.6667, 0.3725], ["Ga", 0.8333, 0.1667, 0.3725], ["N", 0.1667, 0.6667, 0.359], ["N", 0.3333, 1.0, 0.359], ["N", 0.1667, 0.1667, 0.359], ["N", 0.3333, 0.5, 0.359], ["N", 0.5, 0.8333, 0.359], ["N", 0.5, 0.3333, 0.359], ["N", 0.6667, 0.6667, 0.359], ["N", 0.8333, 1.0, 0.359], ["N", 0.6667, 0.1667, 0.359], ["N", 0.8333, 0.5, 0.359], ["N", 0.0, 0.8333, 0.359], ["N", 1.0, 0.3333, 0.359], ["H", 0.3333, 1.0, 0.3375], ["H", 0.1667, 0.1667, 0.3375], ["H", 0.3333, 0.5, 0.3375], ["H", 0.5, 0.8333, 0.3375], ["H", 0.6667, 0.6667, 0.3375], ["H", 0.6667, 0.1667, 0.3375], ["H", 0.8333, 0.5, 0.3375], ["H", 0.0, 0.8333, 0.3375], ["H", 1.0, 0.3333, 0.3375], ["Ga", 0.0067, 0.501, 0.9997], ["Ga", 0.1646, 0.8316, 0.0079], ["Ga", 0.9974, 0.0042, 0.9978], ["Ga", 0.1633, 0.3305, 0.9988], ["Ga", 0.3365, 0.6749, 0.0004], ["Ga", 0.3313, 0.1669, 0.999], ["Ga", 0.4993, 0.5071, 0.9972], ["Ga", 0.6677, 0.8386, 0.001], ["Ga", 0.5016, 0.001, 0.0101], ["Ga", 0.6637, 0.335, 0.9993], ["Ga", 0.8323, 0.6613, 0.998], ["Ga", 0.8352, 0.1693, 0.9995], ["N", 0.1681, 0.6683, 0.0151], ["N", 0.3325, 0.0006, 0.0144], ["N", 0.1657, 0.1654, 0.013], ["N", 0.3302, 0.5023, 0.0121], ["N", 0.5015, 0.8347, 0.0161], ["N", 0.4967, 0.3362, 0.0125], ["N", 0.6689, 0.6692, 0.0126], ["N", 0.8347, 0.0035, 0.0139], ["N", 0.6678, 0.1698, 0.0137], ["N", 0.8356, 0.4983, 0.0129], ["N", 0.9981, 0.8351, 0.012], ["N", 0.0007, 0.3336, 0.014], ["Ga", 0.1666, 0.6645, 0.0561], ["Ga", 0.3325, 0.0018, 0.0569], ["Ga", 0.166, 0.1668, 0.0542], ["Ga", 0.333, 0.4992, 0.0538], ["Ga", 0.5003, 0.8308, 0.0568], ["Ga", 0.4997, 0.3346, 0.0539], ["Ga", 0.6665, 0.666, 0.054], ["Ga", 0.8339, 0.0009, 0.0547], ["Ga", 0.6706, 0.1705, 0.0558], ["Ga", 0.8341, 0.5002, 0.0542], ["Ga", 0.9966, 0.8336, 0.0549], ["Ga", 0.0008, 0.3335, 0.0547], ["N", 0.0, 0.5, 0.0682], ["N", 0.1667, 0.8333, 0.0682], ["N", 0.0, 0.0, 0.0682], ["N", 0.1667, 0.3333, 0.0682], ["N", 0.3333, 0.6667, 0.0682], ["N", 0.3333, 0.1667, 0.0682], ["N", 0.5, 0.5, 0.0682], ["N", 0.6667, 0.8333, 0.0682], ["N", 0.5, 0.0, 0.0682], ["N", 0.6667, 0.3333, 0.0682], ["N", 0.8333, 0.6667, 0.0682], ["N", 0.8333, 0.1667, 0.0682], ["Ga", 0.0, 0.5, 0.1095], ["Ga", 0.1667, 0.8333, 0.1095], ["Ga", 0.0, 0.0, 0.1095], ["Ga", 0.1667, 0.3333, 0.1095], ["Ga", 0.3333, 0.6667, 0.1095], ["Ga", 0.3333, 0.1667, 0.1095], ["Ga", 0.5, 0.5, 0.1095], ["Ga", 0.6667, 0.8333, 0.1095], ["Ga", 0.5, 0.0, 0.1095], ["Ga", 0.6667, 0.3333, 0.1095], ["Ga", 0.8333, 0.6667, 0.1095], ["Ga", 0.8333, 0.1667, 0.1095], ["N", 0.1667, 0.6667, 0.123], ["N", 0.3333, 1.0, 0.123], ["N", 0.1667, 0.1667, 0.123], ["N", 0.3333, 0.5, 0.123], ["N", 0.5, 0.8333, 0.123], ["N", 0.5, 0.3333, 0.123], ["N", 0.6667, 0.6667, 0.123], ["N", 0.8333, 1.0, 0.123], ["N", 0.6667, 0.1667, 0.123], ["N", 0.8333, 0.5, 0.123], ["N", 0.0, 0.8333, 0.123], ["N", 1.0, 0.3333, 0.123], ["Ga", 0.1667, 0.6667, 0.1643], ["Ga", 0.3333, 1.0, 0.1643], ["Ga", 0.1667, 0.1667, 0.1643], ["Ga", 0.3333, 0.5, 0.1643], ["Ga", 0.5, 0.8333, 0.1643], ["Ga", 0.5, 0.3333, 0.1643], ["Ga", 0.6667, 0.6667, 0.1643], ["Ga", 0.8333, 1.0, 0.1643], ["Ga", 0.6667, 0.1667, 0.1643], ["Ga", 0.8333, 0.5, 0.1643], ["Ga", 0.0, 0.8333, 0.1643], ["Ga", 1.0, 0.3333, 0.1643], ["N", 0.0, 0.5, 0.1777], ["N", 0.1667, 0.8333, 0.1777], ["N", 0.0, 0.0, 0.1777], ["N", 0.1667, 0.3333, 0.1777], ["N", 0.3333, 0.6667, 0.1777], ["N", 0.3333, 0.1667, 0.1777], ["N", 0.5, 0.5, 0.1777], ["N", 0.6667, 0.8333, 0.1777], ["N", 0.5, 0.0, 0.1777], ["N", 0.6667, 0.3333, 0.1777], ["N", 0.8333, 0.6667, 0.1777], ["N", 0.8333, 0.1667, 0.1777], ["Ga", 0.0, 0.5, 0.219], ["Ga", 0.1667, 0.8333, 0.219], ["Ga", 0.0, 0.0, 0.219], ["Ga", 0.1667, 0.3333, 0.219], ["Ga", 0.3333, 0.6667, 0.219], ["Ga", 0.3333, 0.1667, 0.219], ["Ga", 0.5, 0.5, 0.219], ["Ga", 0.6667, 0.8333, 0.219], ["Ga", 0.5, 0.0, 0.219], ["Ga", 0.6667, 0.3333, 0.219], ["Ga", 0.8333, 0.6667, 0.219], ["Ga", 0.8333, 0.1667, 0.219], ["N", 0.1667, 0.6667, 0.2325], ["N", 0.3333, 1.0, 0.2325], ["N", 0.1667, 0.1667, 0.2325], ["N", 0.3333, 0.5, 0.2325], ["N", 0.5, 0.8333, 0.2325], ["N", 0.5, 0.3333, 0.2325], ["N", 0.6667, 0.6667, 0.2325], ["N", 0.8333, 1.0, 0.2325], ["N", 0.6667, 0.1667, 0.2325], ["N", 0.8333, 0.5, 0.2325], ["N", 0.0, 0.8333, 0.2325], ["N", 1.0, 0.3333, 0.2325], ["H", 0.3333, 1.0, 0.254], ["H", 0.1667, 0.1667, 0.254], ["H", 0.3333, 0.5, 0.254], ["H", 0.5, 0.8333, 0.254], ["H", 0.6667, 0.6667, 0.254], ["H", 0.6667, 0.1667, 0.254], ["H", 0.8333, 0.5, 0.254], ["H", 0.0, 0.8333, 0.254], ["H", 1.0, 0.3333, 0.254], ["O", 0.7429, 0.2647, 0.7506], ["O", 0.1986, 0.9256, 0.7098], ["La", 0.3216, 0.6108, 0.8148], ["La", 0.9547, 0.4891, 0.7805], ["O", 0.9666, 0.7947, 0.7523], ["La", 0.7957, 0.016, 0.8679], ["O", 0.6551, 0.6431, 0.8835], ["Ta", 0.3796, 0.1317, 0.815], ["O", 0.0509, 0.3428, 0.7563], ["O", 0.6469, 0.3216, 0.902], ["O", 0.2328, 0.4058, 0.7104], ["Ta", 0.5803, 0.2663, 0.7657], ["O", 0.422, 0.3929, 0.6782], ["O", 0.8108, 0.1232, 0.6309], ["O", 0.4943, 0.522, 0.9588], ["O", 0.1034, 0.8289, 0.8605], ["O", 0.675, 0.8306, 0.6283], ["O", 0.5156, 0.4933, 0.6298], ["O", 0.849, 0.6811, 0.6305], ["La", 0.2537, 0.2544, 0.8715], ["O", 0.8712, 0.0754, 0.7869], ["O", 0.9839, 0.0101, 0.9591], ["O", 0.7714, 0.7528, 0.7938], ["O", 0.4465, 0.2994, 0.7902], ["O", 0.1069, 0.1474, 0.9106], ["La", 0.2856, 0.8516, 0.7591], ["O", 0.0061, 0.2072, 0.8521], ["La", 0.6479, 0.8712, 0.7953], ["La", 0.6907, 0.6709, 0.6635], ["Ta", 0.5711, 0.1906, 0.8728], ["O", 0.8469, 0.1858, 0.9611], ["O", 0.3231, 0.1312, 0.9612], ["O", 0.1929, 0.3627, 0.6303], ["La", 0.8586, 0.452, 0.9347], ["O", 0.0005, 0.3324, 0.9128], ["O", 0.7427, 0.2249, 0.857], ["O", 0.9327, 0.8136, 0.9082], ["La", 0.6829, 0.28, 0.7009], ["La", 0.3179, 0.8317, 0.8736], ["O", 0.5553, 0.6596, 0.7102], ["O", 0.3444, 0.1851, 0.6293], ["O", 0.5504, 0.0214, 0.8902], ["Ta", 0.4784, 0.6221, 0.877], ["O", 0.9337, 0.5727, 0.8903], ["La", 0.8736, 0.1337, 0.738], ["La", 0.1597, 0.9747, 0.9271], ["O", 0.2456, 0.5904, 0.8675], ["O", 0.3734, 0.4552, 0.9018], ["La", 0.9918, 0.419, 0.8637], ["Ta", 0.0205, 0.8874, 0.7186], ["La", 0.0747, 0.2314, 0.8043], ["Ta", 0.9193, 0.7286, 0.872], ["Ta", 0.6699, 0.9745, 0.651], ["O", 0.8798, 0.8681, 0.8524], ["La", 0.003, 0.8346, 0.808], ["La", 0.5146, 0.93, 0.9371], ["La", 0.3094, 0.5121, 0.6625], ["O", 0.9005, 0.76, 0.6923], ["Ta", 0.4996, 0.3192, 0.6499], ["O", 0.2196, 0.1517, 0.827], ["La", 0.3363, 0.2471, 0.7159], ["O", 0.0027, 0.4879, 0.6287], ["O", 0.6523, 0.3243, 0.9611], ["O", 0.408, 0.835, 0.7182], ["O", 0.697, 0.4556, 0.6738], ["O", 0.0446, 0.0673, 0.7228], ["O", 0.6532, 0.864, 0.9635], ["O", 0.4106, 0.0333, 0.8452], ["O", 0.9279, 0.338, 0.7053], ["O", 0.8503, 0.6123, 0.8379], ["O", 0.4175, 0.8103, 0.7897], ["La", 0.6656, 0.6223, 0.7521], ["O", 0.1604, 0.5872, 0.6867], ["O", 0.4471, 0.1281, 0.7408], ["O", 0.4761, 0.7378, 0.9078], ["O", 0.0495, 0.5202, 0.9622], ["O", 0.4557, 0.177, 0.6795], ["O", 0.5433, 0.1344, 0.7954], ["O", 0.5106, 0.2902, 0.846], ["O", 0.6767, 0.8978, 0.7428], ["O", 0.5026, 0.6051, 0.7875], ["O", 0.1015, 0.7025, 0.7965], ["O", 0.286, 0.8569, 0.9195], ["O", 0.1827, 0.8162, 0.635], ["La", 0.4741, 0.326, 0.9333], ["La", 0.7331, 0.7558, 0.9347], ["O", 0.3527, 0.7258, 0.9636], ["O", 0.2465, 0.9942, 0.7906], ["O", 0.3632, 0.1503, 0.8967], ["O", 0.8353, 0.6487, 0.9596], ["O", 0.6232, 0.0449, 0.6866], ["La", 0.3546, 0.9206, 0.6716], ["La", 0.617, 0.5146, 0.8214], ["La", 0.977, 0.6092, 0.6594], ["O", 0.0727, 0.4333, 0.8157], ["O", 0.4825, 0.7836, 0.6677], ["O", 0.4065, 0.487, 0.8453], ["O", 0.5178, 0.9836, 0.6312], ["O", 0.5662, 0.3895, 0.7338], ["La", 0.2516, 0.533, 0.9353], ["O", 0.1462, 0.311, 0.9596], ["O", 0.7211, 0.4642, 0.7807], ["O", 0.6379, 0.3082, 0.628], ["Ta", 0.5706, 0.8351, 0.7077], ["Ta", 0.9765, 0.1699, 0.935], ["Ta", 0.1067, 0.467, 0.719], ["O", 0.5319, 0.7732, 0.8478], ["O", 0.1176, 0.6073, 0.7436], ["O", 0.8148, 0.0193, 0.9146], ["O", 0.7462, 0.9102, 0.6824]]}, "structure_after_r2scan": {"lattice_angstrom": [[9.567, 5.524, 0.0], [-9.567, 5.524, 0.0], [0.0, 0.0, 47.436]], "sites_fractional": [["Ga", 0.9972, 0.4931, 0.5919], ["Ga", 0.1709, 0.8305, 0.5966], ["Ga", 0.0025, 0.9993, 0.585], ["Ga", 0.1694, 0.3385, 0.5939], ["Ga", 0.3337, 0.6647, 0.5845], ["Ga", 0.3361, 0.1679, 0.5914], ["Ga", 0.5046, 0.4987, 0.5917], ["Ga", 0.6694, 0.8298, 0.5898], ["Ga", 0.504, 0.0031, 0.5924], ["Ga", 0.6675, 0.3318, 0.5906], ["Ga", 0.8362, 0.6652, 0.5933], ["Ga", 0.8357, 0.1671, 0.5926], ["N", 0.1658, 0.6649, 0.5784], ["N", 0.3338, 0.9972, 0.5795], ["N", 0.1682, 0.1697, 0.5785], ["N", 0.3391, 0.5006, 0.5772], ["N", 0.5022, 0.834, 0.5777], ["N", 0.5001, 0.3328, 0.5766], ["N", 0.6707, 0.6652, 0.5777], ["N", 0.8352, 0.9995, 0.5774], ["N", 0.67, 0.165, 0.5777], ["N", 0.8338, 0.5, 0.5777], ["N", 0.0066, 0.8331, 0.5791], ["N", 0.0008, 0.3289, 0.578], ["Ga", 0.1644, 0.6666, 0.5368], ["Ga", 0.333, 0.9991, 0.538], ["Ga", 0.1687, 0.1692, 0.5367], ["Ga", 0.3343, 0.4984, 0.5362], ["Ga", 0.5014, 0.8352, 0.5362], ["Ga", 0.5004, 0.3336, 0.5366], ["Ga", 0.6673, 0.6655, 0.537], ["Ga", 0.8328, 0.0009, 0.5361], ["Ga", 0.6673, 0.1669, 0.537], ["Ga", 0.8328, 0.4999, 0.5372], ["Ga", 0.0009, 0.8311, 0.5371], ["Ga", 0.9999, 0.3325, 0.5373], ["N", 0.0, 0.5, 0.5232], ["N", 0.1667, 0.8333, 0.5232], ["N", 0.0, 0.0, 0.5232], ["N", 0.1667, 0.3333, 0.5232], ["N", 0.3333, 0.6667, 0.5232], ["N", 0.3333, 0.1667, 0.5232], ["N", 0.5, 0.5, 0.5232], ["N", 0.6667, 0.8333, 0.5232], ["N", 0.5, 0.0, 0.5232], ["N", 0.6667, 0.3333, 0.5232], ["N", 0.8333, 0.6667, 0.5232], ["N", 0.8333, 0.1667, 0.5232], ["Ga", 0.0, 0.5, 0.482], ["Ga", 0.1667, 0.8333, 0.482], ["Ga", 0.0, 0.0, 0.482], ["Ga", 0.1667, 0.3333, 0.482], ["Ga", 0.3333, 0.6667, 0.482], ["Ga", 0.3333, 0.1667, 0.482], ["Ga", 0.5, 0.5, 0.482], ["Ga", 0.6667, 0.8333, 0.482], ["Ga", 0.5, 0.0, 0.482], ["Ga", 0.6667, 0.3333, 0.482], ["Ga", 0.8333, 0.6667, 0.482], ["Ga", 0.8333, 0.1667, 0.482], ["N", 0.1667, 0.6667, 0.4685], ["N", 0.3333, 1.0, 0.4685], ["N", 0.1667, 0.1667, 0.4685], ["N", 0.3333, 0.5, 0.4685], ["N", 0.5, 0.8333, 0.4685], ["N", 0.5, 0.3333, 0.4685], ["N", 0.6667, 0.6667, 0.4685], ["N", 0.8333, 1.0, 0.4685], ["N", 0.6667, 0.1667, 0.4685], ["N", 0.8333, 0.5, 0.4685], ["N", 0.0, 0.8333, 0.4685], ["N", 1.0, 0.3333, 0.4685], ["Ga", 0.1667, 0.6667, 0.4272], ["Ga", 0.3333, 1.0, 0.4272], ["Ga", 0.1667, 0.1667, 0.4272], ["Ga", 0.3333, 0.5, 0.4272], ["Ga", 0.5, 0.8333, 0.4272], ["Ga", 0.5, 0.3333, 0.4272], ["Ga", 0.6667, 0.6667, 0.4272], ["Ga", 0.8333, 1.0, 0.4272], ["Ga", 0.6667, 0.1667, 0.4272], ["Ga", 0.8333, 0.5, 0.4272], ["Ga", 0.0, 0.8333, 0.4272], ["Ga", 1.0, 0.3333, 0.4272], ["N", 0.0, 0.5, 0.4137], ["N", 0.1667, 0.8333, 0.4137], ["N", 0.0, 0.0, 0.4137], ["N", 0.1667, 0.3333, 0.4137], ["N", 0.3333, 0.6667, 0.4137], ["N", 0.3333, 0.1667, 0.4137], ["N", 0.5, 0.5, 0.4137], ["N", 0.6667, 0.8333, 0.4137], ["N", 0.5, 0.0, 0.4137], ["N", 0.6667, 0.3333, 0.4137], ["N", 0.8333, 0.6667, 0.4137], ["N", 0.8333, 0.1667, 0.4137], ["Ga", 0.0, 0.5, 0.3725], ["Ga", 0.1667, 0.8333, 0.3725], ["Ga", 0.0, 0.0, 0.3725], ["Ga", 0.1667, 0.3333, 0.3725], ["Ga", 0.3333, 0.6667, 0.3725], ["Ga", 0.3333, 0.1667, 0.3725], ["Ga", 0.5, 0.5, 0.3725], ["Ga", 0.6667, 0.8333, 0.3725], ["Ga", 0.5, 0.0, 0.3725], ["Ga", 0.6667, 0.3333, 0.3725], ["Ga", 0.8333, 0.6667, 0.3725], ["Ga", 0.8333, 0.1667, 0.3725], ["N", 0.1667, 0.6667, 0.359], ["N", 0.3333, 1.0, 0.359], ["N", 0.1667, 0.1667, 0.359], ["N", 0.3333, 0.5, 0.359], ["N", 0.5, 0.8333, 0.359], ["N", 0.5, 0.3333, 0.359], ["N", 0.6667, 0.6667, 0.359], ["N", 0.8333, 1.0, 0.359], ["N", 0.6667, 0.1667, 0.359], ["N", 0.8333, 0.5, 0.359], ["N", 0.0, 0.8333, 0.359], ["N", 1.0, 0.3333, 0.359], ["H", 0.3333, 1.0, 0.3375], ["H", 0.1667, 0.1667, 0.3375], ["H", 0.3333, 0.5, 0.3375], ["H", 0.5, 0.8333, 0.3375], ["H", 0.6667, 0.6667, 0.3375], ["H", 0.6667, 0.1667, 0.3375], ["H", 0.8333, 0.5, 0.3375], ["H", 0.0, 0.8333, 0.3375], ["H", 1.0, 0.3333, 0.3375], ["Ga", 0.0024, 0.5014, 0.9991], ["Ga", 0.1636, 0.8307, 0.0061], ["Ga", 0.9961, 0.0071, 0.9976], ["Ga", 0.162, 0.3331, 0.9973], ["Ga", 0.3348, 0.6729, 0.9997], ["Ga", 0.3244, 0.1613, 0.9989], ["Ga", 0.4977, 0.504, 0.9982], ["Ga", 0.6665, 0.837, 0.0005], ["Ga", 0.4996, 0.9996, 0.0098], ["Ga", 0.6572, 0.331, 0.9994], ["Ga", 0.8289, 0.6608, 0.9967], ["Ga", 0.8331, 0.1715, 0.0006], ["N", 0.1661, 0.6675, 0.0148], ["N", 0.3308, 0.999, 0.0147], ["N", 0.163, 0.1678, 0.013], ["N", 0.3291, 0.5017, 0.0122], ["N", 0.5, 0.8336, 0.0158], ["N", 0.4908, 0.3316, 0.0129], ["N", 0.6675, 0.6683, 0.0129], ["N", 0.8323, 0.0039, 0.0139], ["N", 0.6648, 0.1689, 0.0145], ["N", 0.8306, 0.497, 0.0125], ["N", 0.9969, 0.8356, 0.0112], ["N", 0.001, 0.3362, 0.014], ["Ga", 0.1664, 0.6648, 0.0555], ["Ga", 0.3319, 0.0013, 0.0565], ["Ga", 0.1656, 0.1676, 0.0538], ["Ga", 0.3323, 0.4989, 0.0535], ["Ga", 0.5002, 0.8306, 0.0563], ["Ga", 0.4986, 0.3338, 0.0539], ["Ga", 0.6666, 0.666, 0.0538], ["Ga", 0.8335, 0.0007, 0.0544], ["Ga", 0.6698, 0.1701, 0.0558], ["Ga", 0.8334, 0.5, 0.0536], ["Ga", 0.9965, 0.8336, 0.0541], ["Ga", 0.0015, 0.3343, 0.0543], ["N", 0.0, 0.5, 0.0682], ["N", 0.1667, 0.8333, 0.0682], ["N", 0.0, 0.0, 0.0682], ["N", 0.1667, 0.3333, 0.0682], ["N", 0.3333, 0.6667, 0.0682], ["N", 0.3333, 0.1667, 0.0682], ["N", 0.5, 0.5, 0.0682], ["N", 0.6667, 0.8333, 0.0682], ["N", 0.5, 0.0, 0.0682], ["N", 0.6667, 0.3333, 0.0682], ["N", 0.8333, 0.6667, 0.0682], ["N", 0.8333, 0.1667, 0.0682], ["Ga", 0.0, 0.5, 0.1095], ["Ga", 0.1667, 0.8333, 0.1095], ["Ga", 0.0, 0.0, 0.1095], ["Ga", 0.1667, 0.3333, 0.1095], ["Ga", 0.3333, 0.6667, 0.1095], ["Ga", 0.3333, 0.1667, 0.1095], ["Ga", 0.5, 0.5, 0.1095], ["Ga", 0.6667, 0.8333, 0.1095], ["Ga", 0.5, 0.0, 0.1095], ["Ga", 0.6667, 0.3333, 0.1095], ["Ga", 0.8333, 0.6667, 0.1095], ["Ga", 0.8333, 0.1667, 0.1095], ["N", 0.1667, 0.6667, 0.123], ["N", 0.3333, 1.0, 0.123], ["N", 0.1667, 0.1667, 0.123], ["N", 0.3333, 0.5, 0.123], ["N", 0.5, 0.8333, 0.123], ["N", 0.5, 0.3333, 0.123], ["N", 0.6667, 0.6667, 0.123], ["N", 0.8333, 1.0, 0.123], ["N", 0.6667, 0.1667, 0.123], ["N", 0.8333, 0.5, 0.123], ["N", 0.0, 0.8333, 0.123], ["N", 1.0, 0.3333, 0.123], ["Ga", 0.1667, 0.6667, 0.1643], ["Ga", 0.3333, 1.0, 0.1643], ["Ga", 0.1667, 0.1667, 0.1643], ["Ga", 0.3333, 0.5, 0.1643], ["Ga", 0.5, 0.8333, 0.1643], ["Ga", 0.5, 0.3333, 0.1643], ["Ga", 0.6667, 0.6667, 0.1643], ["Ga", 0.8333, 1.0, 0.1643], ["Ga", 0.6667, 0.1667, 0.1643], ["Ga", 0.8333, 0.5, 0.1643], ["Ga", 0.0, 0.8333, 0.1643], ["Ga", 1.0, 0.3333, 0.1643], ["N", 0.0, 0.5, 0.1777], ["N", 0.1667, 0.8333, 0.1777], ["N", 0.0, 0.0, 0.1777], ["N", 0.1667, 0.3333, 0.1777], ["N", 0.3333, 0.6667, 0.1777], ["N", 0.3333, 0.1667, 0.1777], ["N", 0.5, 0.5, 0.1777], ["N", 0.6667, 0.8333, 0.1777], ["N", 0.5, 0.0, 0.1777], ["N", 0.6667, 0.3333, 0.1777], ["N", 0.8333, 0.6667, 0.1777], ["N", 0.8333, 0.1667, 0.1777], ["Ga", 0.0, 0.5, 0.219], ["Ga", 0.1667, 0.8333, 0.219], ["Ga", 0.0, 0.0, 0.219], ["Ga", 0.1667, 0.3333, 0.219], ["Ga", 0.3333, 0.6667, 0.219], ["Ga", 0.3333, 0.1667, 0.219], ["Ga", 0.5, 0.5, 0.219], ["Ga", 0.6667, 0.8333, 0.219], ["Ga", 0.5, 0.0, 0.219], ["Ga", 0.6667, 0.3333, 0.219], ["Ga", 0.8333, 0.6667, 0.219], ["Ga", 0.8333, 0.1667, 0.219], ["N", 0.1667, 0.6667, 0.2325], ["N", 0.3333, 1.0, 0.2325], ["N", 0.1667, 0.1667, 0.2325], ["N", 0.3333, 0.5, 0.2325], ["N", 0.5, 0.8333, 0.2325], ["N", 0.5, 0.3333, 0.2325], ["N", 0.6667, 0.6667, 0.2325], ["N", 0.8333, 1.0, 0.2325], ["N", 0.6667, 0.1667, 0.2325], ["N", 0.8333, 0.5, 0.2325], ["N", 0.0, 0.8333, 0.2325], ["N", 1.0, 0.3333, 0.2325], ["H", 0.3333, 1.0, 0.254], ["H", 0.1667, 0.1667, 0.254], ["H", 0.3333, 0.5, 0.254], ["H", 0.5, 0.8333, 0.254], ["H", 0.6667, 0.6667, 0.254], ["H", 0.6667, 0.1667, 0.254], ["H", 0.8333, 0.5, 0.254], ["H", 0.0, 0.8333, 0.254], ["H", 1.0, 0.3333, 0.254], ["O", 0.7315, 0.2654, 0.7515], ["O", 0.1935, 0.94, 0.7069], ["La", 0.311, 0.6272, 0.8101], ["La", 0.9555, 0.511, 0.7814], ["O", 0.0052, 0.8014, 0.7544], ["La", 0.8353, 0.012, 0.8744], ["O", 0.6261, 0.6308, 0.874], ["Ta", 0.3647, 0.1405, 0.8154], ["O", 0.0432, 0.3547, 0.7571], ["O", 0.6127, 0.316, 0.9028], ["O", 0.2221, 0.4059, 0.7116], ["Ta", 0.5737, 0.2732, 0.767], ["O", 0.4058, 0.3826, 0.6783], ["O", 0.8125, 0.1243, 0.6306], ["O", 0.499, 0.5138, 0.9599], ["O", 0.0809, 0.8253, 0.8657], ["O", 0.6751, 0.8327, 0.6282], ["O", 0.5152, 0.4962, 0.6304], ["O", 0.8516, 0.6832, 0.6312], ["La", 0.2326, 0.2564, 0.8718], ["O", 0.8694, 0.0864, 0.786], ["O", 0.9821, 0.028, 0.9594], ["O", 0.781, 0.7663, 0.7885], ["O", 0.4322, 0.3059, 0.7908], ["O", 0.0464, 0.123, 0.9057], ["La", 0.2918, 0.8712, 0.7588], ["O", 0.0025, 0.2196, 0.8525], ["La", 0.6576, 0.8784, 0.7967], ["La", 0.6917, 0.6757, 0.6639], ["Ta", 0.5582, 0.1932, 0.8719], ["O", 0.8372, 0.2015, 0.9629], ["O", 0.2942, 0.1085, 0.9619], ["O", 0.1986, 0.3908, 0.6297], ["La", 0.8315, 0.4309, 0.9353], ["O", 0.982, 0.3364, 0.9136], ["O", 0.7298, 0.2422, 0.857], ["O", 0.8796, 0.8219, 0.9032], ["La", 0.6708, 0.2773, 0.7026], ["La", 0.3047, 0.8346, 0.8733], ["O", 0.5423, 0.6612, 0.7086], ["O", 0.3386, 0.186, 0.6292], ["O", 0.5254, 0.0268, 0.8911], ["Ta", 0.4461, 0.6135, 0.8748], ["O", 0.894, 0.568, 0.8922], ["La", 0.8693, 0.1423, 0.7389], ["La", 0.128, 0.9572, 0.9246], ["O", 0.2244, 0.5828, 0.8778], ["O", 0.3643, 0.4541, 0.9025], ["La", 0.9757, 0.4202, 0.8638], ["Ta", 0.0174, 0.8863, 0.7205], ["La", 0.0702, 0.245, 0.8046], ["Ta", 0.8899, 0.7161, 0.8711], ["Ta", 0.6688, 0.9774, 0.6508], ["O", 0.8633, 0.8607, 0.8467], ["La", 0.0041, 0.8422, 0.8081], ["La", 0.5134, 0.9291, 0.9358], ["La", 0.3137, 0.5224, 0.6652], ["O", 0.8839, 0.7463, 0.6973], ["Ta", 0.4951, 0.3193, 0.6506], ["O", 0.196, 0.1434, 0.8279], ["La", 0.3222, 0.2352, 0.7159], ["O", 0.9766, 0.4745, 0.6289], ["O", 0.628, 0.306, 0.9618], ["O", 0.4078, 0.8466, 0.7169], ["O", 0.6838, 0.4509, 0.6735], ["O", 0.0337, 0.0624, 0.7258], ["O", 0.6487, 0.8512, 0.9632], ["O", 0.396, 0.041, 0.8458], ["O", 0.9225, 0.3655, 0.7059], ["O", 0.8457, 0.6097, 0.8359], ["O", 0.4338, 0.8255, 0.7856], ["La", 0.6462, 0.6206, 0.7512], ["O", 0.1635, 0.6003, 0.6872], ["O", 0.4394, 0.131, 0.7412], ["O", 0.4819, 0.7406, 0.9078], ["O", 0.0334, 0.5286, 0.9616], ["O", 0.4503, 0.1734, 0.6791], ["O", 0.5297, 0.1416, 0.7965], ["O", 0.486, 0.2944, 0.8474], ["O", 0.6761, 0.9012, 0.742], ["O", 0.5025, 0.6116, 0.7884], ["O", 0.1264, 0.7126, 0.8004], ["O", 0.2658, 0.843, 0.9195], ["O", 0.1778, 0.8087, 0.6346], ["La", 0.4407, 0.3066, 0.9345], ["La", 0.6813, 0.7125, 0.9334], ["O", 0.3477, 0.7238, 0.9634], ["O", 0.2383, 0.0033, 0.7903], ["O", 0.3086, 0.1345, 0.8998], ["O", 0.8242, 0.6465, 0.9585], ["O", 0.6278, 0.049, 0.6867], ["La", 0.3471, 0.9167, 0.671], ["La", 0.6004, 0.5152, 0.8226], ["La", 0.967, 0.5968, 0.6611], ["O", 0.0567, 0.4403, 0.8166], ["O", 0.4802, 0.7892, 0.6667], ["O", 0.3658, 0.4803, 0.8434], ["O", 0.5178, 0.9871, 0.6308], ["O", 0.5543, 0.3891, 0.7341], ["La", 0.2232, 0.5473, 0.931], ["O", 0.1404, 0.3208, 0.9583], ["O", 0.7103, 0.4667, 0.7812], ["O", 0.6299, 0.3063, 0.6276], ["Ta", 0.5697, 0.8431, 0.7076], ["Ta", 0.9578, 0.1711, 0.9365], ["Ta", 0.1051, 0.4781, 0.7202], ["O", 0.475, 0.7614, 0.8473], ["O", 0.1327, 0.6214, 0.7455], ["O", 0.7811, 0.0342, 0.9196], ["O", 0.743, 0.9086, 0.6816]]}, "definitions": "The barrier for holes is the channel's valence edge less the insulator's, and that for electrons is the insulator's conduction edge less the channel's. By our own rule, the glass's valence edge passes over one filled level for every 20 anions, which in oxides usually puts it 0.2 to 0.7 eV under the highest, and with nitrogen can put it further. Its conduction edge passes over up to as many empty levels that are spread over fewer than ten atoms.", "run_times": ["r²SCAN and HSE06 on the channel's crystal (4 atoms): 11 s on 16 vCPUs (Intel Xeon).", "melt, quench and vibrations of the glass with PET-MAD, 6 runs (95 atoms): 2,157 to 3,503 s each on 4 vCPUs (AMD EPYC).", "r²SCAN relaxation of the glass in the DFT code, 6 runs (95 atoms): 153 to 1,189 s each on 16 vCPUs (AMD EPYC, Intel Xeon).", "levels of the glass in the DFT code, once with HSE06 and twice with dielectric-dependent PBE0, 6 runs (95 atoms): 379 to 467 s each on 16 vCPUs (AMD EPYC, Intel Xeon).", "melt and quench of the insulator on the channel with PET-MAD, 10 runs (278 atoms): 1,157 to 1,548 s each on 16 vCPUs (AMD EPYC).", "r²SCAN relaxation of the stack in the DFT code, 10 runs (368 atoms): 582 to 1,525 s each on 16 vCPUs (Intel Xeon)."]}